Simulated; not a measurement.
{"formula": "C38H32As2", "space_group": "C2", "property": "band gap", "method": {"name": "HSE06, without phonons or spin–orbit coupling, but for the values that name the coupling", "program": "dft", "known_error": "In our tests on crystals of molecules or rare-gas atoms, HSE06's gap was 2 to 4.6 eV narrower than our G₀W₀'s and 3.8 narrower than one measured band gap, though 0.3 above one edge of absorption."}, "notes": ["Coordinates of k are in the reciprocal axes of the conventional cell."], "structure": {"cell": {"a": 19.639, "b": 6.426, "c": 12.534, "beta": 110.82}, "sites": [["C", "4c", 0.0085, 0, 0.2085], ["C", "4c", 0.0376, 0.1852, 0.2641], ["C", "4c", 0.0495, 0.8751, 0.1635], ["C", "4c", 0.0402, 0.0348, 0.5301], ["C", "4c", 0.0743, 0.1689, 0.6223], ["C", "4c", 0.0822, 0.8956, 0.4948], ["C", "4c", 0.0877, 0.4812, 0.8027], ["C", "4c", 0.1079, 0.244, 0.2739], ["C", "4c", 0.097, 0.4219, 0.914], ["C", "4c", 0.1198, 0.9346, 0.1739], ["C", "4c", 0.1327, 0.6351, 0.7849], ["C", "4c", 0.1491, 0.1189, 0.2293], ["C", "4c", 0.1499, 0.1631, 0.6733], ["C", "4c", 0.1513, 0.5141, 0.0058], ["C", "4c", 0.1579, 0.889, 0.5456], ["C", "4c", 0.1875, 0.7244, 0.8766], ["C", "4c", 0.1911, 0.0259, 0.6351], ["C", "4c", 0.1972, 0.6635, 0.9874], ["C", "4c", 0.2, 0.7358, 0.5034], ["H", "4c", 0.0266, 0.7312, 0.1203], ["H", "4c", 0.046, 0.9518, 0.799], ["H", "4c", 0.055, 0.7902, 0.4249], ["H", "4c", 0.0624, 0.3038, 0.9301], ["H", "4c", 0.1307, 0.3876, 0.3181], ["H", "4c", 0.1248, 0.6867, 0.6988], ["H", "4c", 0.1515, 0.838, 0.1383], ["H", "4c", 0.1574, 0.4667, 0.0919], ["H", "4c", 0.1894, 0.5764, 0.5243], ["H", "4c", 0.1773, 0.2667, 0.7438], ["H", "4c", 0.2042, 0.1635, 0.2384], ["H", "4c", 0.1834, 0.7458, 0.4106], ["H", "4c", 0.2218, 0.8438, 0.8615], ["H", "4c", 0.2403, 0.734, 0.0584], ["H", "4c", 0.2501, 0.0257, 0.6761], ["H", "4c", 0.2585, 0.7619, 0.5401], ["As", "4c", 0.0131, 0.3706, 0.6653]], "relaxed_in": "r²SCAN+rVV10", "starting_structure": "a measured one from the Crystallography Open Database"}, "values": {"band_gap_eV": 4.42, "gap_type": "indirect", "valence_top_at": "Γ", "conduction_bottom_at": "zone-boundary point k = (0.5, 0.5, −0.5)", "least_direct_gap_eV": 4.45, "least_direct_gap_at": "zone-boundary point k = (0, 0, 0.5)", "band_gap_with_spin_orbit_eV": 4.42}, "ground_state": {"method": "r²SCAN+rVV10", "program": "dft", "energy_above_hull_meV_per_atom": 178, "band_gap_eV": 3.67, "magnetic_order": "none"}, "notes_on_the_results": {"notes": ["Spin–orbit coupling doesn't change the gap in r²SCAN on this structure, and so is taken not to change HSE06's.", "The remaining notes are on the crystal's structure and ground state.", "Its volume ends 6% smaller and its cell's b ends 6% shorter than in the measured structure from which it began. The calculation leaves out thermal and zero-point expansion."]}, "run_times": {"this_property": ["HSE06 single point with band energies (72 atoms, 9 k-points, bands at 5 k-points): 53 s on 16 vCPUs (Intel Xeon).", "r²SCAN single point, 2 runs (72 atoms): 33 s (16 k-points) and 45 s (60 k-points) on 16 vCPUs (Intel Xeon).", "r²SCAN single point with band energies, 3 runs (72 atoms, 16 k-points): from 30 s (bands at 10 k-points) to 95 s (bands at 54 k-points) on 16 vCPUs (Intel Xeon), summing to 3.0 min.", "r²SCAN+SOC single point with band energies (72 atoms, 16 k-points, with a search for the band edges over many further k-points): 4.7 min on 16 vCPUs (Intel Xeon).", "Together these used 2.6 vCPU-hours.", "Of these, the runs added for a study of the band edges with spin–orbit coupling (methods run: r²SCAN, r²SCAN+SOC) used 2.4 vCPU-hours.", "A calculation may also rest on runs that weren't added for it."]}}